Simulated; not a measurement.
{"formula": "Bi2NbO5F", "space_group": "Pca2_1", "property": "relaxed structure and formation energy", "method": {"name": "r²SCAN", "program": "dft", "known_error": "On oxides and halides in our tests, it missed measured formation enthalpies by 0.07 eV per atom and volumes by 1% on average. Its competing phases and elements may have used any of our builds. Put on one zero, their energies agreed within 0.13 meV per atom in nine of ten, but about one magnetic run in fifty ended in another state."}, "notes": ["The values with spin–orbit coupling rest on a further run, with no atom moved. All the others leave it out. In our tests on four compounds of Pb, formation energies lay 0.12 eV per atom below measured enthalpies on average without the coupling, and 0.03 below with it.", "The hull is built from a list of measured and predicted phases of these elements, in the same method. Most of those were relaxed by a learned potential and then loosely by DFT, which in a few left the potential's cell as it was.", "In our tests the cohesive energies of 22 transition metals missed by 0.4 eV per atom on average, and a compound carries its elements' errors in proportion.", "Without spin–orbit coupling, which lowers free atoms of Tl, Pb, Bi and Po, the cohesive energy is too high.", "A label such as Bi1 counts that element's sites, in the structure's order.", "With spin–orbit coupling a gap in r²SCAN is usually too narrow, so it needn't be nearer the real one than the gap without."], "caution": "Some of these results are doubtful; see the notes after them.", "values": {"formation_energy_eV_per_atom": -2.186, "energy_above_hull_meV_per_atom": 0, "cohesive_energy_eV_per_atom": 5.08, "band_gap_eV": 2.71, "gap_is_direct": true, "least_direct_gap_eV": 2.71, "density_g_per_cm3": 8.26, "volume_Å3_per_atom": 13.62, "magnetic_order": "none", "formation_energy_with_spin_orbit_eV_per_atom": -2.078, "band_gap_with_spin_orbit_eV": 2.5, "least_direct_gap_with_spin_orbit_eV": 2.5, "dimensions_of_bonding": 3, "is_polar": true, "nearest_neighbours_Å": {"Nb–O": 1.86, "Nb–F": 2.19, "Bi–O": 2.2}, "neighbours": {"Bi1": "5 O (4 at 2.25 to 2.35 and 1 at 2.85 Å) and 3 F (1 at 2.55, 1 at 2.74 and 1 at 2.91 Å) [1 more F at 3.08 Å]", "Bi2": "6 O at 2.20 to 2.59 Å", "Nb": "5 O at 1.86 to 2.04 Å and 1 F at 2.19 Å [NbO₅F octahedron, uneven bonds, angles 78 to 100°]", "O1": "1 Nb at 1.86 Å and 2 Bi at 2.45 and 2.59 Å", "O2": "2 Nb at 1.93 and 2.04 Å (142° apart) and 1 Bi at 2.85 Å", "O3": "2 Nb at 1.90 and 2.02 Å (169° apart)", "O4 and O5": "4 Bi at 2.20 to 2.49 Å", "F": "1 Nb at 2.19 Å and 3 Bi (1 at 2.55, 1 at 2.74 and 1 at 2.91 Å)"}, "shortest_distances_of_other_pairs_Å": {"Bi–Bi": 3.65, "Nb–Nb": 3.76, "Bi–Nb": 3.8}, "lowest_mixture_of_other_formulas": [{"formula": "BiNbO4", "space_group": "Pnna", "share_of_atoms": 0.667, "formation_energy_eV_per_atom": -2.304, "structure_is_from": "the Materials Project"}, {"formula": "BiOF", "space_group": "P4/nmm", "share_of_atoms": 0.333, "formation_energy_eV_per_atom": -1.944, "structure_is_from": "the Materials Project"}], "energy_above_that_mixture_meV_per_atom": -2}, "structure": {"cell": {"a": 5.422, "b": 16.678, "c": 5.421}, "sites": [["Bi", "4a", 0.0035, 0.0757, 0], ["Bi", "4a", 0.0241, 0.5769, 0.463], ["Nb", "4a", 0.0099, 0.7495, 0.0049], ["O", "4a", 0.0726, 0.6399, 0.0295], ["O", "4a", 0.2129, 0.7818, 0.3066], ["O", "4a", 0.219, 0.2495, 0.2388], ["O", "4a", 0.2397, 0.5005, 0.733], ["O", "4a", 0.2486, 0.9963, 0.7582], ["F", "4a", 0.0476, 0.1205, 0.5166]], "relaxed_in": "r²SCAN", "before_relaxation": {"source": "a calculated one from the Alexandria database", "space_group": "Pca2_1", "cell": {"a": 5.499, "b": 17.057, "c": 5.516}, "sites": [["Bi", "4a", 0.0049, 0.0747, 0], ["Bi", "4a", 0.0263, 0.5758, 0.4655], ["Nb", "4a", 0.0117, 0.7495, 0.0281], ["O", "4a", 0.0877, 0.6418, 0.0595], ["O", "4a", 0.218, 0.7856, 0.3314], ["O", "4a", 0.2269, 0.2546, 0.2766], ["O", "4a", 0.2389, 0.4995, 0.738], ["O", "4a", 0.2485, 0.9956, 0.7648], ["F", "4a", 0.0645, 0.1226, 0.5475]]}}, "notes_on_the_results": {"notes": ["DFT reaches this structure both by itself and after a learned potential has taken the relaxation's first steps. No distortion of lower symmetry was looked for, except any that an order of spins or orbitals brings, so the crystal may be unstable against one.", "Through its 5 O and 3 F, Bi1 shares faces with 2 Bi, edges with 4 Bi and 1 Nb, and corners with 4 Bi and 3 Nb. Through its 6 O, Bi2 shares edges with 6 Bi, and corners with 2 Bi (Bi–O–Bi 114°) and 2 Nb. Through its 5 O and 1 F, Nb shares an edge with 1 Bi, and corners with 5 Bi and 4 Nb (Nb–O–Nb 142 to 169°).", "The formation energy is relative to rhombohedral Bi, bcc Nb, O₂ molecules and F₂ molecules.", "Another structure of this formula, one from the Materials Project in space group P2_12_12_1, lies 7 meV per atom above the crystal.", "The relaxed crystal is itself among the listed phases, one from the Materials Project, and the Materials Project or the COD lists a sample in its space group.", "No moments survive from a start with parallel spins.", "The band gap is direct, at Γ.", "Its band edges weren't searched for again with spin–orbit coupling, so its gap with that may be too wide.", "Without spin–orbit coupling, a wide gap in r²SCAN of an oxide of Bi is typically within about 10% of the measured edge of absorption."]}, "run_times": {"relaxation_and_ground_state": ["The learned potential PET-MAD, first guess at the structure, which DFT may not use (36 atoms): 17 s on 4 vCPUs (AMD EPYC).", "r²SCAN single point, 3 runs (36 atoms): from 20 s (12 k-points) to 49 s (18 k-points, spin-polarised) on 4 vCPUs (AMD EPYC), summing to 1.9 min.", "r²SCAN relaxation, 4 runs (36 atoms): from 16 s (12 k-points, 5 steps) to 28 s (100 k-points, 2 steps) on 16 vCPUs (AMD EPYC), summing to 83 s.", "r²SCAN single point with band energies (36 atoms, 18 k-points, bands at 47 k-points): 40 s on 16 vCPUs (AMD EPYC).", "r²SCAN single point with band energies (36 atoms, 18 k-points, bands at 4 k-points): 31 s on 4 vCPUs (AMD EPYC).", "r²SCAN+SOC single point with band energies (36 atoms, 12 k-points, bands at 11 k-points): 37 s on 16 vCPUs (AMD EPYC).", "Together these used 53 vCPU-minutes."]}}